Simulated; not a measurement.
{"formula": "LaRuH5", "space_group": "Immm", "property": "effective masses", "method": {"name": "r²SCAN without spin–orbit coupling or phonons, as the bare bands' conductivity masses, averaged over each edge's carriers at 300 K", "program": "The DFT code and BoltzTraP2 26.3.1"}, "notes": ["A carrier's mass is the harmonic mean over directions.", "The distance to the next band is the least at one k-point, among the states within 0.1 eV of the edge.", "Coordinates of k are in the reciprocal axes of the conventional cell."], "caution": "Some of these results are doubtful; see the notes after them.", "structure": {"cell": {"a": 3.709, "b": 5.182, "c": 6.998}, "sites": [["La", "2a", 0, 0, 0], ["Ru", "2c", 0.5, 0.5, 0], ["H", "2d", 0.5, 0, 0.5], ["H", "8l", 0, 0.24, 0.3368]], "relaxed_in": "r²SCAN", "starting_structure": "a calculated one from the Alexandria database"}, "values": {"electron_mass_mₑ": 0.46, "electron_masses_by_direction_mₑ": {"along a": 0.16, "along b": 3.6, "along c": 8.8}, "electron_density_of_states_mass_mₑ": 2.6, "effective_density_of_conduction_states_at_300_K_per_cm3": 1.1e+20, "conduction_bottom_at": "zone-boundary point k = (0.5, 0.5, 0)", "distance_to_the_next_conduction_band_eV": 1.72, "hole_mass_mₑ": 3.8, "hole_masses_by_direction_mₑ": {"along a": 2.7, "along c": 3.8, "along b": 6.8}, "hole_density_of_states_mass_mₑ": 4.2, "effective_density_of_valence_states_at_300_K_per_cm3": 2.2e+20, "valence_top_at": "zone-boundary point k = (0, 0, 1)", "distance_to_the_next_valence_band_eV": 0.42}, "ground_state": {"method": "r²SCAN", "program": "dft", "energy_above_hull_meV_per_atom": 44, "magnetic_order": "none"}, "notes_on_the_results": {"notes": ["HSE06 puts the valence top at Γ, so the holes' masses may differ from these.", "The gap of these bands, 0.54 eV, is well under HSE06's with spin–orbit coupling, 1.55, but HSE06 can overstate the gaps of such compounds, so either may be the nearer.", "The remaining notes are on the crystal's structure and ground state.", "The crystal lies 44 meV per atom above another structure of this formula, one built by analogy with a form of LaMgH₅, in space group P2_1/m.", "At its size, the gap in r²SCAN is typically 20 to 40% too narrow, by our tests, and can be under half the real one."], "on_the_method": {"known_error": "We have no test on bands as narrow as its holes', whose masses depend strongly on the functional, and whose real carriers often hop as small polarons."}}, "run_times": {"this_property": ["r²SCAN single point with band energies, 5 runs (7 atoms, 360 k-points): from 11 s (bands at 136 k-points) to 14 s (bands at 320 k-points) on 4 vCPUs (Intel Xeon), summing to 62 s.", "BoltzTraP2, band interpolation and Boltzmann transport (7 atoms, 3 bands, 651 irreducible k-points): 10 s on 4 vCPUs (Intel Xeon).", "Together these used 4.8 vCPU-minutes."]}}